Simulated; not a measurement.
{"formula": "PbCd(SeO3)2", "space_group": "R-3", "property": "electric field gradients and quadrupole couplings", "method": {"name": "r²SCAN", "program": "dft", "known_error": "In our tests on 74 crystals, 83 quadrupole couplings of various elements lay typically 10% from the measured ones, and within 25% four times in five, though small ones can be far off."}, "notes": ["The gradients are for atoms at rest. Vzz is the tensor's principal value of largest size. A coupling is the size of eQVzz/h, for the isotope's tabulated quadrupole moment Q (Stone, IAEA, INDC(NDS)-0833, 2021).", "Spin–orbit coupling is left out, which can move the gradients at and beside Pb. In our tests it moved some heavy elements' by next to nothing, and Bi's in Bi₂Se₃ by over half.", "We haven't compared a gradient at Pb with measurement, so the known error doesn't cover it.", "The remaining notes are on the crystal's structure and ground state.", "The gap in r²SCAN is typically 20 to 30% too narrow, by our tests.", "With spin–orbit coupling a gap in r²SCAN is usually too narrow, so it needn't be nearer the real one than the gap without."], "values": {"sites": {"Pb": {"Vzz_1e21_V_per_m2": 0.085, "asymmetry": 0.0}, "Cd": {"Vzz_1e21_V_per_m2": -2.04, "asymmetry": 0.0}, "Se": {"Vzz_1e21_V_per_m2": -34.1, "asymmetry": 0.0}, "O": {"Vzz_1e21_V_per_m2": 12.8, "asymmetry": 0.42, "Vzz_axis": "towards a neighbouring Se", "isotope": "17O", "quadrupole_coupling_size_MHz": 7.93, "highest_NQR_line_MHz": 2.3}}}, "structure": {"cell": {"a": 5.537, "c": 17.45}, "sites": [["Pb", "3a", 0, 0, 0], ["Cd", "3b", 0, 0, 0.5], ["Se", "6c", 0, 0, 0.2073], ["O", "18f", 0.0331, 0.4125, 0.9152]], "relaxed_in": "r²SCAN", "starting_structure": "a calculated one from the Alexandria database"}, "ground_state": {"method": "r²SCAN", "program": "dft", "energy_above_hull_meV_per_atom": 61, "magnetic_order": "none"}, "notes_on_the_results": {"notes": ["By Löwdin's projections, O's p orbital along the axis of Vzz holds 1.41 electrons, and the two across it 1.79 each on average. These counts move charge from anions to cations, so they compare only between sites with like neighbours, and to about 0.03 electron. In our tests such counts followed large changes of a gradient, but not always those of about 10%."]}, "run_times": {"this_property": ["r²SCAN single point with electric field gradients (10 atoms, 245 k-points): 12 s on 4 vCPUs (Intel Xeon).", "r²SCAN single point (10 atoms, 245 k-points): 21 s on 4 vCPUs (Intel Xeon).", "Together these used 2.2 vCPU-minutes."]}}